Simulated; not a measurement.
{"formula": "GaSbS", "space_group": "Cmc2_1", "property": "band gap", "method": {"name": "HSE06, without phonons or spin–orbit coupling, but for the values that name the coupling", "program": "dft", "known_error": "In our tests HSE06 closed several narrow gaps, of up to 0.3 eV, and an optical one of 0.75 eV. A zero can also be false where the real crystal has a lower symmetry."}, "notes": ["The calculation keeps the crystal's symmetry, so it could miss a gap that needs orbitals or charges to order, or atoms to pair."], "values": {"band_gap_eV": 0.0, "band_gap_with_spin_orbit_eV": 0.0}, "structure": {"cell": {"a": 3.425, "b": 14.968, "c": 5.945}, "sites": [["Ga", "4a", 0, 0.1912, 0], ["Sb", "4a", 0, 0.0158, 0.0378], ["S", "4a", 0, 0.2159, 0.6046]], "relaxed_in": "r²SCAN+rVV10", "starting_structure": "a calculated one from the Alexandria database"}, "ground_state": {"method": "r²SCAN+rVV10", "program": "dft", "energy_above_hull_meV_per_atom": 98, "band_gap_eV": 0.0, "band_gap_with_spin_orbit_eV": 0.0, "magnetic_order": "none"}, "notes_on_the_results": {"notes": ["When HSE06 is made self-consistent with spin–orbit coupling, there is still no gap."]}, "run_times": {"this_property": ["HSE06 single point with band energies (6 atoms, 135 k-points, bands at 7 k-points): 25 s on 16 vCPUs (AMD EPYC).", "r²SCAN+SOC single point with band energies (6 atoms, 200 k-points, with a search for the band edges over many further k-points): 13 s on 16 vCPUs (AMD EPYC).", "HSE06+SOC single point with band energies (6 atoms, 135 k-points, bands at 4 k-points): 3.2 min on 16 vCPUs (AMD EPYC).", "r²SCAN single point, 2 runs (6 atoms): 6 s (60 k-points) and 19 s (756 k-points) on 4 vCPUs (AMD EPYC).", "r²SCAN single point with band energies (6 atoms, 320 k-points, bands at 264 k-points): 10 s on 16 vCPUs (AMD EPYC).", "Together these used 65 vCPU-minutes."]}}